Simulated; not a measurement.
{"formula": "ZrMo2O8", "space_group": "Pmn2_1", "property": "dielectric response", "method": {"name": "r²SCAN perturbation theory, at 0 K", "program": "dft", "known_error": "In our tests against measurements, in r²SCAN, electronic permittivities under 5, in transition metals' compounds, were typically 10% off (4 crystals), and static ones under 20 were 4% off (85, mostly measured at room temperature)."}, "notes": ["The indices and the reflectance, at normal incidence, hold well below the gap and above the vibrations, and the polarisability is by Clausius and Mossotti's relation. A single permittivity is a mean over directions, and the single index and the reflectance follow from the mean electronic permittivity. The principal indices are listed lowest first, and the birefringence is their spread.", "Tensors have x along a and y in the plane of a and b, and a Born tensor is that of the atom at its site's listed position, with a row for each direction of the field. An element's sites are numbered in the structure's order.", "The listed frequencies are harmonic, at Γ and transverse, with each degenerate set given once. Stability away from Γ wasn't calculated.", "The static permittivity is for a cell that keeps its shape, so it leaves out any part from a piezoelectric strain.", "The remaining notes are on the crystal's structure and ground state.", "A real form can lie above another if it is made at high pressure or temperature. DFT can also misrank two forms, as r²SCAN puts rutile above anatase, and hcp Co above bcc.", "In a wide-gap oxide of Ti, V, Nb, Ta, Mo or W, the gap in r²SCAN is typically 0 to 15% below the measured edge of absorption, by our tests."], "caution": "The crystal's structure or ground state is in some doubt; see the notes after the results.", "structure": {"cell": {"a": 5.908, "b": 7.34, "c": 9.195}, "sites": [["Zr", "2a", 0, 0.2389, 0], ["Mo", "2a", 0, 0.0781, 0.4012], ["Mo", "2a", 0, 0.5459, 0.6759], ["O", "2a", 0, 0.127, 0.2119], ["O", "2a", 0, 0.2757, 0.4992], ["O", "2a", 0, 0.3495, 0.7952], ["O", "2a", 0, 0.724, 0.7926], ["O", "4b", 0.2433, 0.9454, 0.447], ["O", "4b", 0.2455, 0.4197, 0.0725]], "relaxed_in": "r²SCAN", "starting_structure": "a calculated one from the Materials Project"}, "values": {"static_permittivity": 11.8, "electronic_permittivity": 3.46, "ionic_permittivity": 8.35, "refractive_index": 1.86, "principal_refractive_indices": [1.829, 1.861, 1.893], "birefringence": 0.065, "reflectance_below_the_gap": 0.091, "electronic_polarisability_Å3_per_formula_unit": 21.5, "static_permittivity_tensor": [[12.9, 0, 0], [0, 10.2, 0], [0, 0, 12.3]], "electronic_permittivity_tensor": [[3.58, 0, 0], [0, 3.34, 0], [0, 0, 3.46]], "born_charges_e": [{"site": "Zr", "mean": 7.31, "tensor": [[8.1, 0, 0], [0, 6.42, -0.94], [0, 0.59, 7.41]]}, {"site": "Mo1", "mean": 4.6, "tensor": [[4.79, 0, 0], [0, 4.51, -0.91], [0, -0.77, 4.5]]}, {"site": "Mo2", "mean": 4.95, "tensor": [[4.96, 0, 0], [0, 4.94, -0.56], [0, -0.76, 4.95]]}, {"site": "O1", "mean": -2.28, "tensor": [[-0.87, 0, 0], [0, -1.1, 1.58], [0, 1.2, -4.86]]}, {"site": "O2", "mean": -1.38, "tensor": [[-0.48, 0, 0], [0, -2.41, -1.27], [0, -1.15, -1.25]]}, {"site": "O3", "mean": -2.61, "tensor": [[-0.76, 0, 0], [0, -3.05, 2.47], [0, 2.36, -4.02]]}, {"site": "O4", "mean": -1.06, "tensor": [[-0.65, 0, 0], [0, -1.45, -0.77], [0, -0.69, -1.09]]}, {"site": "O5", "mean": -2.37, "tensor": [[-3.66, 2.19, -0.82], [2.1, -2.39, 0.69], [-1.04, 0.98, -1.07]]}, {"site": "O6", "mean": -2.39, "tensor": [[-3.88, -1.44, -1.76], [-1.3, -1.55, -0.54], [-1.62, -0.62, -1.75]]}], "infrared_active_frequencies_cm-1": [53, 68, 73, 75, 81, 84, 97, 107, 108, 134, 141, 159, 204, 209, 213, 225, 229, 235, 264, 289, 298, 306, 310, 318, 319, 323, 329, 337, 340, 345, 350, 374, 375, 385, 388, 390, 723, 725, 743, 765, 774, 862, 883, 899, 952, 995, 1001, 1003, 1015, 1015], "permittivity_that_each_adds": [0.0, 0.0, 0.62, 0.17, 0.24, 0.11, 0.09, 0.08, 0.05, 0.28, 0.21, 0.08, 0.53, 0.66, 0.16, 0.3, 0.0, 1.3, 0.58, 0.2, 0.05, 0.01, 0.01, 0.02, 0.0, 0.08, 0.09, 0.01, 0.0, 0.02, 0.04, 0.26, 0.18, 0.13, 0.02, 0.0, 0.53, 0.37, 0.35, 0.19, 0.17, 0.0, 0.02, 0.08, 0.03, 0.01, 0.0, 0.0, 0.0, 0.0], "other_optical_frequencies_cm-1": [32, 62, 97, 165, 171, 199, 219, 277, 316, 348, 376, 732, 762], "highest_polar_longitudinal_frequency_cm-1": 1017}, "ground_state": {"method": "r²SCAN", "program": "dft", "energy_above_hull_meV_per_atom": 8, "magnetic_order": "none"}, "notes_on_the_results": {"notes": ["Of the 8.35 that the ions add to the mean permittivity, 1.30 comes from the vibration at 235 cm⁻¹ (kinetic energy 57% O and 41% Zr). The lowest vibration that adds 0.1 or more is at 73 cm⁻¹ (46% O, 36% Mo and 19% Zr), and adds 0.62. The polar vibrations' mean frequency, weighted by what each adds and taken over inverse squares, is 159 cm⁻¹.", "The lowest optical vibration's kinetic energy is 46% O, 42% Mo and 12% Zr, and the highest one's 92% O.", "The remaining notes are on the crystal's structure and ground state.", "The crystal lies 8 meV per atom above another structure of this formula, a measured one (COD 1540280) in space group C2/c."]}, "run_times": {"this_property": ["r²SCAN DFPT Γ-point phonons, permittivity and Born charges with their ground state (22 atoms, 24 k-points, 96-point k-mesh for the field's response in a reduced basis): 14 min on 16 vCPUs (Intel Xeon)."]}}